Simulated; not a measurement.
{"formula": "Sr2GaNbO6", "space_group": "I4/m", "property": "point defect", "of": {"defect": "Li on Sr's site"}, "method": {"name": "r²SCAN supercell at one k-point, searched from several starting structures in PBEsol, corrected for its size, and set against HSE06's band edges", "program": "VASP 6.6.1, with our DFT code for the band edges and the permittivity, and pydefect 0.10.1 for the correction", "known_error": "Twenty-four acceptors' levels were 0.26 eV from measured ones on average, and mostly too deep, and localised holes were up to 0.8 eV too deep; formation energies were 0.5 eV off for Schottky and Frenkel pairs, nearly all in halides, and a like calculation of neutral oxygen vacancies was 0.8 eV off."}, "notes": ["Charges from +3 to −1 were calculated, in a supercell of 60 atoms whose images lie 9.6 Å apart. There, at one mean-value k-point, away from Γ, VASP relaxed 16 defect structures with PBEsol, and then, with r²SCAN, the best at each charge that the defect held. A relaxation stops, often at its first step in the second functional, once it is predicted to gain under 4 meV more in the first or 8 meV in the second, and that gain is counted. One that runs out of steps may have up to 50 meV left. The size correction (after Kumagai and Oba) uses a static permittivity of 28 to 31 by axis.", "The remaining notes are on the crystal's structure and ground state.", "In a wide-gap oxide of Ti, V, Nb, Ta, Mo or W, the gap in r²SCAN is typically 0 to 15% below the measured edge of absorption, by our tests."], "caution": "Some of these results are doubtful; see the notes after them.", "values": {"host_band_gap_eV": 4.96, "stable_charges": [1, 0, -1], "further_charges_may_be_stable": true, "transition_levels": [{"charges": "+1/0", "above_valence_band_eV": null, "below_conduction_band_eV": null}, {"charges": "0/-1", "above_valence_band_eV": 0.68, "below_conduction_band_eV": 4.28, "kind": "hole localised at the defect"}], "formation_energy_with_fermi_level_at_valence_band_top_eV": {"+1": 2.24, "0": 2.66, "-1": 3.34}, "formation_energy_with_fermi_level_in_mid_gap_eV": 0.86, "growth_for_these_energies": {"favours_the_defect": "most", "chemical_potentials_from_elements_at_0_K_eV": {"Li": -2.9, "Sr": -5.64}, "in_equilibrium_with": ["O₂ gas at 1000 K and 1 bar", "solid LiGaO₂ from the Materials Project", "solid Sr₂Nb₂O₇ from the Materials Project"]}, "unpaired_electrons": {"+1": 0, "0": 1, "-1": 0}, "capture_of_a_carrier": {"charge_before": 0, "captures": "electron", "zero_phonon_line_eV": 4.28, "relaxation_energy_eV": 1.19, "mean_phonon_energy_meV": 54, "huang_rhys_factor": 21.8, "classical_barrier_to_nonradiative_capture_eV": 2.01, "emission_peak_if_radiative_eV": 3.09, "emission_width_at_300_K_eV": 0.68}}, "structure": {"cell": {"a": 5.562, "c": 7.929}, "sites": [["Sr", "4d", 0, 0.5, 0.25], ["Ga", "2a", 0, 0, 0], ["Nb", "2b", 0, 0, 0.5], ["O", "4e", 0, 0, 0.2501], ["O", "8h", 0.2218, 0.2779, 0]], "relaxed_in": "r²SCAN", "starting_structure": "a calculated one from the Materials Cloud three-dimensional crystals database, as copied in the data set Massive Atomic Diversity"}, "ground_state": {"method": "r²SCAN", "program": "our DFT code", "energy_above_hull_meV_per_atom": 0, "magnetic_order": "none"}, "notes_on_the_results": {"notes": ["Aligned by the mean electrostatic potential, HSE06's valence-band top lies 0.75 eV below r²SCAN's, and its conduction-band bottom 0.35 eV above r²SCAN's, whose gap is 3.86 eV with the supercell's settings. Unless it is said below, a deep level stays put while those edges move, so its depth changes by that edge's shift.", "The level (+1/0) isn't settled, since if the localised hole comes out too deep, it comes out too near the valence band. The crossing (+1/−1) doesn't depend on that, and lies 0.55 eV above the valence-band top. At the level (0/−1) the hole is localised on a single O (one with 1 Ga, 1 Nb and 3 Sr neighbours). Its energy is taken from the orbital that it empties, in the distorted cell with that orbital filled, since r²SCAN would spread it out, and moves with the valence-band top from r²SCAN to HSE06.", "At a charge of −1, it has 5 O at 2.01 to 2.68 Å, where Sr had 12 O at 2.64 to 2.95 Å (of which 7 O are now 2.99 to 3.65 Å away), and lies 0.9 Å off the site. At a charge of +1, it has 8 O at 2.09 to 2.95 Å, where Sr had 12 O at 2.64 to 2.95 Å (of which 4 O are now 3.05 to 3.50 Å away), and lies 0.6 Å off the site, and one O atom has moved 1.3 Å off its site, and two O have formed a bond of 1.52 Å. At a charge of 0 the defect has the localised hole. 70% of its orbital is on one O. The O's bond to Nb, of 1.94 Å, lengthens by 0.22 Å, its bond to Ga, of 1.96 Å, lengthens by 0.02 Å, and its 3 bonds to Sr, of 2.68 to 2.97 Å, change by between −0.01 and +0.07 Å.", "At a charge of 0 the defect can capture an electron from the conduction-band bottom, which frees 4.28 eV. The atoms then move, by 2.5 amu^½ Å in mass-weighted distance, and give 1.19 eV to phonons, so the emission peaks at 3.09 eV. Of that relaxation, 0.43 eV is the correction for the cell's size, mostly for the ions' polarisation beyond it. The motion and its forces are only those within the cell. By the forces that set off that motion, the phonons' mean energy is 54 meV, and so the Huang–Rhys factor is 22. That makes the band 0.60 eV wide at half its height in the cold, and 0.68 eV at 300 K. The two states' parabolas cross 2.0 eV up, which is the classical barrier to capture without light. Any error in HSE06's gap passes into these energies. Stiff modes rule the phonons' mean energy, so the Huang–Rhys factor is a lower bound. The electron is taken from its band's edge, though by this method it first traps itself in this crystal, by 0.55 eV, which would lower the zero-phonon line by as much. In our tests in GaN, this method's emission peaks were 0.15 to 0.9 eV too low.", "These further numbers aren't settled. A state at a charge of +2 isn't counted, since this method can't put a further, loosely held hole on the same footing as the trapped first one. If it is counted, then by r²SCAN's own states, at +2, +1 and −1, without the trapped one, (+2/−1) lies 0.59 eV above the valence-band top.", "By this method a hole also traps itself in the perfect crystal, by 0.39 eV, so no more than the rest of its depth binds it to the defect.", "These numbers aren't settled, and are only for information. Counted from the valence-band top, the runs put the level (+1/0) at 0.42 eV.", "O₂ is taken as no richer than at 1000 K and 1 bar, and all else is at 0 K. With the Fermi level less than 1.62 eV below the conduction-band bottom its energy is below zero, so it would form until it had pushed the Fermi level back.", "The charge 0 is stable by only 0.13 eV, which is within this method's error, so it may not be stable at all. This Li has no valence electron left to give once the defect's charge is −1, so at +1 the further holes are on the host's atoms. Only the nearest neighbours are listed, so longer bonds may be left out. In such a compound of Nb, HSE06's gap may be too wide as well as too narrow, and the levels' depths err with it. The edges' error also passes into the formation energies of charged states, and of those with a shallow or localised carrier."]}, "run_times": {"this_property": ["Our DFT code, r²SCAN single point (10 atoms, 4×4×4 k-mesh): 7 s on 4 vCPUs (AMD EPYC).", "Our DFT code, HSE06 single point with band energies (10 atoms, 4×4×4 k-mesh, bands at 4 k-points): 27 s on 16 vCPUs (AMD EPYC).", "Our DFT code, r²SCAN single point with band energies (10 atoms, 6×6×6 k-mesh, bands at 4 k-points): 10 s on 4 vCPUs (AMD EPYC).", "Our DFT code, r²SCAN DFPT Γ-point phonons, permittivity and Born charges with their ground state (10 atoms, 4×4×4 k-mesh, further k-points of its own for the field's response): 14 s on 16 vCPUs (AMD EPYC).", "pydefect, finite-size charge corrections, 30 runs: 2 to 3 s each on 4 vCPUs (AMD EPYC), summing to 64 s.", "Its runs, timed or not, include those on the perfect crystal, and any on an element, but not those behind its hull of competing phases."]}}